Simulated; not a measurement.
{"formula": "ScCuGa2", "space_group": "Cmcm", "property": "relaxed structure and formation energy", "method": {"name": "r²SCAN", "program": "dft", "known_error": "On alloys and other crystals with few anions or none in our tests, it missed measured formation enthalpies by 0.05 eV per atom and volumes by 1.5% on average. Its competing phases and elements may have used any of our builds. Put on one zero, their energies agreed within 0.13 meV per atom in nine of ten, but about one magnetic run in fifty ended in another state."}, "notes": ["A learned potential took the relaxation's first steps, and DFT finished it. No distortion of lower symmetry was looked for, except any that an order of spins or orbitals brings, so the crystal may be unstable against one.", "The hull is built from a list of measured and predicted phases of these elements, in the same method. Most of those were relaxed by a learned potential and then loosely by DFT, which in a few left the potential's cell as it was.", "In our tests the cohesive energies of 22 transition metals missed by 0.4 eV per atom on average, and a compound carries its elements' errors in proportion.", "The states at the Fermi level are averaged over about 0.1 eV.", "The formation energy is relative to hcp Sc (ferromagnetic in r²SCAN, unlike the real metal; the moments lower that metal by about 40 meV per Sc atom), fcc Cu and α-Ga.", "Our list of phases has no other structure of this formula, so none was compared."], "values": {"formation_energy_eV_per_atom": -0.516, "energy_above_hull_meV_per_atom": 0, "cohesive_energy_eV_per_atom": 3.92, "band_gap_eV": 0.0, "states_at_fermi_level_per_eV_per_atom": 0.38, "unenhanced_sommerfeld_coefficient_mJ_per_K2_per_mol_of_atoms": 0.89, "density_g_per_cm3": 6.49, "volume_Å3_per_atom": 15.86, "magnetic_order": "none", "dimensions_of_bonding": 3, "is_polar": false, "nearest_neighbours_Å": {"Cu–Ga": 2.5, "Sc–Cu": 2.79}, "neighbours": {"Sc": "3 Cu (1 at 2.79 and 2 at 2.91 Å), 10 Ga (4 at 2.84, 2 at 3.08 and 4 at 3.16 Å) and 2 Sc at 3.56 Å [2 more Cu at 3.40 Å]", "Cu": "6 Ga (2 at 2.50 and 4 at 2.53 Å) and 3 Sc (1 at 2.79 and 2 at 2.91 Å)", "Ga": "3 Cu (1 at 2.50 and 2 at 2.53 Å), 2 Ga at 2.55 and 2.57 Å and 5 Sc (2 at 2.84, 1 at 3.08 and 2 at 3.16 Å)"}, "shortest_distances_of_other_pairs_Å": {"Cu–Cu": 3.89}, "lowest_mixture_of_other_formulas": [{"formula": "Sc2CuGa3", "space_group": "P3m1", "share_of_atoms": 0.643, "formation_energy_eV_per_atom": -0.629, "structure_is_by_analogy": true}, {"formula": "ScCu6Ga6", "space_group": "Immm", "share_of_atoms": 0.309, "formation_energy_eV_per_atom": -0.277, "structure_is_from": "Alexandria"}, {"formula": "ScGa3", "space_group": "Pm-3m", "share_of_atoms": 0.048, "formation_energy_eV_per_atom": -0.513, "structure_is_from": "the Materials Project"}], "energy_above_that_mixture_meV_per_atom": -2}, "structure": {"cell": {"a": 4.104, "b": 9.7, "c": 6.376}, "sites": [["Sc", "4c", 0, 0.0823, 0.25], ["Cu", "4c", 0, 0.7948, 0.25], ["Ga", "8f", 0, 0.3716, 0.0497]], "relaxed_in": "r²SCAN", "before_relaxation": {"source": "a calculated one from the Alexandria database", "space_group": "Cmcm", "cell": {"a": 4.147, "b": 9.826, "c": 6.425}, "sites": [["Sc", "4c", 0, 0.0824, 0.25], ["Cu", "4c", 0, 0.7958, 0.25], ["Ga", "8f", 0, 0.3718, 0.0482]]}}, "notes_on_the_results": {"notes": ["The relaxed crystal is itself among the listed phases, one from Alexandria.", "No lower state came from starting with parallel or opposed spins."]}, "run_times": {"relaxation_and_ground_state": ["The learned potential PET-MAD, first guess at the structure, which DFT may not use (8 atoms): 10 s on 4 vCPUs (AMD EPYC).", "r²SCAN single point, 8 runs (8 atoms): from 10 s (72 k-points, spin-polarised) to 23 s (750 k-points) on 4 vCPUs (AMD EPYC), summing to 2.0 min.", "r²SCAN single point, 4 runs (16 atoms, spin-polarised, light settings): from 10 s (120 k-points) to 17 s (144 k-points) on 16 vCPUs (AMD EPYC), summing to 57 s.", "r²SCAN relaxation, 2 runs (8 atoms): 9 s (288 k-points, 5 steps) and 12 s (750 k-points, 4 steps) on 16 vCPUs (AMD EPYC).", "r²SCAN single point with band energies (8 atoms, 320 k-points, bands at 330 k-points): 11 s on 16 vCPUs (AMD EPYC).", "Together these used 33 vCPU-minutes."]}}